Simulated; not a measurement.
{"formula": "Tl3Bi2MnSe6", "space_group": "C2/m", "property": "magnetic ground state among collinear orders", "method": {"name": "r²SCAN+rVV10", "program": "dft", "known_error": "On metals of V to Ni other than oxides and halides in our tests, it told rightly whether a magnet has a net moment or is an antiferromagnet in 82 of 96, made strong magnets' net moments 14% too large on average, and gave moments to 13 of 22 that have no magnetic order. Its competing phases and elements may have used any of our builds. Put on one zero, their energies agreed within 0.13 meV per atom in nine of ten, but about one magnetic run in fifty ended in another state."}, "notes": ["The moments are spins alone, and a site's is that within a sphere whose radius is about 0.4 of its atom's shortest bond.", "A label such as Se1 counts that element's sites, in the structure's order.", "The values with spin–orbit coupling rest on a further run, with no atom moved and the spins started along c. All the others leave it out.", "The polarisation is averaged over about 0.1 eV.", "Moments that are too large can reverse the polarisation's sign, as they do in iron.", "In our tests, without rVV10, r²SCAN made most magnetic metals' net moments too large, a few by over half. A weak moment can be several times too large, and even a large one may not be real.", "Without a U, r²SCAN+rVV10 can turn an insulating sulfide or selenide with moments into a metal, as r²SCAN did GaV₄S₈ in our tests, though most such metals had no gap in HSE06 either."], "caution": "Some of these results are doubtful; see the notes after them.", "values": {"magnetic_order": "ferromagnetic", "kind_of_order_is_decided_in_this_method": true, "net_moment_μB_per_formula_unit": 4.1, "magnetisation_T": 0.15, "site_moments_μB": {"Mn": 4.15, "Se1": -0.04, "Se2": -0.05}, "spin_polarisation_at_fermi_level_percent": 84, "with_spin_orbit": {"sizes_of_spin_moments_μB": {"Mn": 4.15}, "net_spin_moment_μB_per_formula_unit": 4.13}, "without_it_on_the_same_k_points": {"sizes_of_spin_moments_μB": {"Mn": 4.16}, "net_spin_moment_μB_per_formula_unit": 4.13}, "list_of_orders": [{"order": "parallel spins", "energy_meV_per_magnetic_atom": 0}, {"order": "spins opposed in 1/4 of the Mn–Mn pairs at 7.14 Å and none at 7.77 Å", "energy_meV_per_magnetic_atom": 33}, {"order": "spins opposed in half of the Mn–Mn pairs at 7.14 Å and all at 7.77 Å", "energy_meV_per_magnetic_atom": 34}, {"order": "spins opposed in all of the Mn–Mn pairs at 7.14 Å and none at 7.77 Å", "energy_meV_per_magnetic_atom": 40}]}, "structure": {"cell": {"a": 7.17, "b": 12.345, "c": 7.768, "beta": 107.93}, "sites": [["Tl", "2a", 0, 0, 0], ["Tl", "4g", 0, 0.323, 0], ["Bi", "4h", 0, 0.1646, 0.5], ["Mn", "2d", 0, 0.5, 0.5], ["Se", "4i", 0.2636, 0, 0.7196], ["Se", "8j", 0.2207, 0.3475, 0.7064]], "relaxed_in": "r²SCAN+rVV10", "starting_structure": "a calculated one from the Alexandria database"}, "ground_state": {"method": "r²SCAN+rVV10", "program": "dft", "energy_above_hull_meV_per_atom": 25}, "notes_on_the_results": {"notes": ["By their coarse meshes of k-points, the list's energies can be several meV off.", "This is the lowest state found from seven collinear starts. The list's distances and energies, per Mn, are from rougher runs with fewer k-points, on the structure relaxed from parallel spins. With the two compared states relaxed and with the full k-points, the best other state (spins opposed in half of the pairs at 7.14 Å and all at 7.77 Å) lies 32 meV per Mn higher. The list leaves out further states, from +49 up.", "The ground state's Fermi level lies about 0.6 eV below a gap of about 0.5 eV, with 1 hole between them for every 12 atoms. It isn't a half-metal: the minority spin has a gap of 0.86 eV, but the Fermi level lies 0.21 eV below it."]}}